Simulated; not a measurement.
{"formula": "Dy2Fe3Si5", "space_group": "P4/mnc", "property": "Bader charges", "method": {"name": "r²SCAN, with Bader's analysis of the density", "program": "our DFT code", "known_error": "In our tests on ten compounds of lanthanides with 4f in the core, our DFT code's charge on the lanthanide was 0.03 to 0.08 e higher than VASP's, and no other element's differed by more."}, "notes": ["Sites are numbered by element in the order of the structure's list, and are given only where an element's atoms differ by 0.05 e or more.", "A Bader charge is not an oxidation state: in a salt it's usually smaller, and in an alloy it also counts how the atoms share the space.", "Our own script averages the atoms' charges, and gives any maximum of the density on a bond between two like atoms of a non-metal or metalloid to those atoms.", "Electrons between the atoms, as in an electride, count as an atom's unless the density has a maximum there.", "The remaining notes are on the crystal's structure and ground state.", "Dy is calculated as trivalent, with its 4f electrons held in the core, so their moment and levels are left out. Its PAW file is pslibrary's, regenerated with an added f projector that was set by agreement with VASP.", "r²SCAN puts the magnetic metals Cr, Fe and Co too low in energy beside many of their compounds, so one that has been made can seem unstable, most of all where that element is among its competing phases.", "r²SCAN can give a metal moments that are too large, or that the real one lacks, and can choose the wrong order."], "structure": {"cell": {"a": 10.292, "c": 5.483}, "sites": [["Dy", "8h", 0.0687, 0.2371, 0], ["Fe", "4d", 0, 0.5, 0.25], ["Fe", "8h", 0.3542, 0.624, 0], ["Si", "4e", 0, 0, 0.2739], ["Si", "8g", 0.1779, 0.6779, 0.25], ["Si", "8h", 0.1787, 0.4799, 0]], "relaxed_in": "r²SCAN", "starting_structure": "a calculated one from the Materials Project"}, "values": {"mean_charges_e": {"Dy": 1.5, "Fe": -0.41, "Si": -0.36}, "charges_of_unlike_sites_e": {"Si1": -0.49, "Si2": -0.41, "Si3": -0.23}, "mean_basin_volumes_Å3": {"Dy": 15.1, "Fe": 12.7, "Si": 15.4}}, "ground_state": {"method": "r²SCAN", "program": "our DFT code", "energy_above_hull_meV_per_atom": 1, "magnetic_order_without_4f_moments": "antiferromagnetic"}, "run_times": {"this_property": ["Our DFT code, r²SCAN single point with Bader charges (80 atoms, 80 k-points, spin-polarised): 6.8 min on 16 vCPUs (AMD EPYC)."]}}